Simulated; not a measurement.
{"material": "amorphous SiO₂/largely crystalline HfO₂ with an oxide layer of 50% Ac and 50% Sn", "family": "dipole layers between amorphous silica and largely crystalline hafnia", "design": {"dopant": "Ac", "codopant": "Sn", "share": 50}, "added_cations_1e14_per_cm2": {"Ac": 3.63, "Sn": 3.63}, "method": "Learned potentials made this structure. NEP89 quenched the two films, and PET-MAD relaxed them, and then, with every mass set to 25 u, melted the middle of the stack at 5000 K, held it at 3200 K for 4.5 ps, cooled it to 1400 K in 9 ps and then to 100 K, and relaxed it. r²SCAN at 500 eV (PAW, Γ point, dipole correction) then relaxed it for up to 12 steps, towards 0.12 eV/Å. Atoms tagged 0 stayed where the potentials put them, and those tagged 2 moved as one body. The undoped stacks' and crystalline oxides' values were calculated beforehand in the DFT code, with the same PAW files. A threshold shift is the vacuum step of a blank, which is the same stack with a layer of HfO₂, less this stack's.", "check_against_measurements": "This method missed its check: for six elements, differences between mean shifts were 0.32 V off, where 0.25 was allowed and predicting no change gives 0.44. That supports a large change's direction, and not its size. The other quantities are unchecked. No measured shift was compared for Ac. No measured shift was compared for Sn.", "limits": "There is no silicon channel, gate metal or fixed charge, and the layer was put at the interface by hand. The potentials have no explicit long-range electrostatics. PET-MAD's energies favour large dipoles more than r²SCAN's do, so it probably exaggerates differences between layers. The slab's free faces can set its gap. The melt's height is fixed by an assumed volume for each oxide, which the added thickness mostly repeats.", "note": "This is one small glass. Its step scatters from glass to glass by 0.6 to 1.2 V, depending on the layer, so only the mean of many is a prediction. A state's shares are as the DFT code divides it among the atoms, and another division would give other shares.", "zero_of_the_shifts": "The blank only adds HfO₂ to HfO₂, which should shift nothing, yet its vacuum step lies 0.26 ± 0.05 V from that of the stack with no layer, for an unknown cause. So the zero of these shifts is unsure by about that much, and those from the blank were mostly more negative than the measured ones.", "threshold_shift_of_all_cells_V": {"mean": -0.503, "standard_error": 0.077, "cells": 111, "mean_from_the_stack_with_no_layer": -0.244}, "r2SCAN": {"vacuum_step_hafnia_less_silica_eV": -1.602, "slab_gap_eV": 3.722, "highest_filled_state_shares": {"Si": 0.0, "O": 0.95, "Hf": 0.02, "Ac": 0.01, "Sn": 0.01}, "lowest_empty_state_shares": {"Si": 0.02, "O": 0.6, "Hf": 0.1, "Ac": 0.03, "Sn": 0.24}, "threshold_shift_V": 0.129, "largest_force_left_eV_per_angstrom": 0.079, "dopants": {"Ac": {"effective_coordination_number": 6.13, "oxygen_bond_angstrom": 2.582, "share_of_its_oxygens_on_Si": 0.27, "share_of_its_oxygens_on_Hf": 0.68}, "Sn": {"effective_coordination_number": 5.13, "oxygen_bond_angstrom": 2.029, "share_of_its_oxygens_on_Si": 0.47, "share_of_its_oxygens_on_Hf": 0.53}}, "Si_O_Si_bridges": 42, "oxygens_on_one_Si": 13, "O_O_bonds": 0}, "structure_from_the_learned_potentials": {"cell_angstrom": [10.5, 10.5, 29.0], "elements": "Si Si O O O O O Si O O Si O O O Si O O O Si O O Si Si O O O O Si O O O O Si O Si O Si O Si O O O O O Si O Si Si Si O O Si Si O O O O O O Si O O O O O Si O Si Si O Si O O O O Hf O Hf Hf Hf O O O O O O Hf Hf Hf O O O Hf Hf Hf O O O O O Hf O O O O Hf Hf O O Hf O Hf O O O Hf Hf O O O Hf Hf O O Hf O Hf Hf O Hf O Hf O O O O O O O O O O O O Ac Sn Ac O O O Ac Sn Sn Ac O O O O O O O O O O O Sn", "tags": "0001110101000000110010010001101100011110110111111000000001011011000101102221221221121121121221121121222211112222121212121211112221221111111122221111111111111111111111", "positions_angstrom": [[7.484, 8.54, 5.997], [7.099, 0.85, 5.985], [1.597, 6.34, 5.654], [7.225, 9.657, 15.939], [4.885, 4.332, 11.702], [2.217, 0.249, 16.037], [4.735, 9.194, 8.663], [2.669, 7.373, 10.937], [6.748, 2.186, 5.119], [0.081, 0.72, 10.786], [2.865, 2.581, 6.122], [6.34, 3.605, 7.229], [8.898, 7.745, 6.043], [1.711, 3.65, 5.685], [1.023, 4.974, 6.296], [5.766, 0.5, 6.885], [8.285, 4.961, 12.554], [6.227, 3.566, 13.843], [5.43, 6.338, 5.76], [4.28, 2.982, 5.482], [6.35, 2.032, 11.597], [6.027, 9.98, 8.135], [9.657, 0.68, 7.815], [9.502, 5.822, 10.395], [5.428, 6.012, 7.375], [2.886, 7.628, 7.611], [1.308, 4.886, 7.898], [4.73, 3.256, 17.465], [1.444, 6.596, 10.191], [9.919, 5.189, 6.104], [6.49, 0.375, 9.423], [8.218, 4.76, 15.897], [6.574, 5.019, 8.012], [10.076, 2.051, 8.61], [5.82, 3.424, 5.688], [1.525, 2.994, 9.924], [6.664, 0.512, 11.024], [3.204, 10.295, 13.396], [4.712, 5.118, 10.274], [6.456, 7.503, 5.331], [5.518, 10.178, 11.817], [4.094, 6.564, 10.675], [7.07, 8.876, 7.545], [5.133, 8.506, 13.731], [5.44, 3.01, 12.558], [6.181, 5.005, 9.583], [9.608, 4.747, 11.65], [4.824, 10.006, 13.257], [9.532, 9.978, 10.449], [3.097, 2.569, 7.721], [2.08, 8.963, 5.525], [1.762, 10.338, 6.356], [2.645, 7.499, 6.007], [8.332, 1.097, 7.005], [2.472, 10.2, 7.799], [7.482, 9.965, 5.185], [10.321, 6.966, 8.055], [2.709, 8.767, 10.09], [4.007, 6.961, 5.317], [10.421, 6.984, 9.74], [8.163, 10.37, 11.29], [2.395, 1.121, 5.601], [9.266, 10.042, 8.857], [3.572, 4.438, 9.379], [0.201, 0.15, 6.685], [9.241, 6.435, 6.934], [7.943, 5.784, 7.625], [0.073, 2.252, 10.141], [3.154, 8.936, 8.533], [10.052, 8.424, 10.537], [2.31, 3.729, 8.681], [5.884, 4.93, 5.033], [5.758, 4.029, 21.951], [5.76, 7.53, 21.944], [8.285, 0.536, 22.145], [7.816, 7.416, 19.376], [8.282, 7.534, 22.142], [4.501, 0.529, 23.528], [6.288, 0.352, 19.651], [9.751, 4.032, 23.54], [3.031, 7.526, 22.135], [5.379, 4.813, 17.612], [7.141, 5.769, 20.396], [0.511, 0.542, 21.947], [10.302, 2.653, 16.816], [4.438, 5.295, 20.081], [4.503, 4.028, 23.534], [8.362, 3.249, 17.047], [2.801, 4.097, 19.612], [5.791, 2.282, 23.908], [5.34, 0.293, 17.934], [0.507, 4.03, 21.957], [9.751, 7.533, 23.529], [9.628, 7.103, 16.068], [9.986, 4.446, 19.989], [3.352, 2.275, 23.963], [4.634, 9.524, 20.051], [9.697, 6.53, 19.744], [0.543, 9.284, 23.891], [7.541, 9.286, 20.29], [1.92, 9.28, 22.424], [0.509, 7.528, 21.946], [3.035, 0.533, 22.138], [3.352, 9.278, 23.949], [6.816, 2.236, 20.364], [9.554, 0.648, 20.063], [6.195, 4.094, 19.716], [9.729, 2.482, 20.26], [8.602, 5.788, 23.962], [9.755, 0.534, 23.532], [5.762, 0.54, 21.949], [1.915, 2.28, 22.437], [0.255, 5.527, 15.734], [5.791, 9.281, 23.896], [3.086, 7.071, 18.527], [7.167, 5.782, 22.433], [6.254, 0.908, 16.236], [8.283, 4.033, 22.154], [8.274, 4.176, 18.866], [3.353, 5.782, 23.96], [4.439, 7.511, 20.048], [7.17, 9.284, 22.432], [2.153, 2.354, 20.295], [0.847, 4.366, 18.568], [1.232, 4.035, 16.502], [0.37, 0.191, 18.723], [4.5, 7.527, 23.523], [1.915, 5.777, 22.436], [8.604, 9.283, 23.96], [1.092, 7.391, 19.371], [0.542, 5.784, 23.908], [7.167, 2.284, 22.439], [1.908, 8.996, 20.23], [1.728, 5.7, 20.402], [0.516, 7.816, 17.555], [4.449, 2.233, 16.202], [8.298, 7.571, 17.5], [5.88, 7.376, 18.784], [5.289, 0.557, 14.454], [2.832, 5.868, 15.557], [8.603, 2.282, 23.967], [5.791, 5.781, 23.9], [0.543, 2.279, 23.911], [3.032, 4.029, 22.151], [2.831, 0.34, 18.856], [3.21, 1.459, 14.73], [2.357, 8.41, 14.863], [2.473, 7.366, 12.542], [8.147, 0.632, 18.611], [9.597, 3.23, 10.969], [2.586, 4.834, 13.249], [7.289, 5.216, 14.23], [6.303, 8.046, 15.298], [9.833, 0.083, 16.526], [6.397, 2.711, 17.522], [8.022, 7.135, 14.637], [8.052, 1.643, 15.832], [4.526, 8.201, 16.356], [5.657, 6.109, 15.139], [4.505, 2.798, 19.082], [0.476, 4.858, 12.482], [3.961, 2.509, 13.092], [10.439, 8.648, 15.123], [3.081, 3.912, 17.526], [1.968, 3.051, 14.884], [4.252, 6.31, 16.899]]}, "structure_after_r2SCAN": {"cell_angstrom": [10.5, 10.5, 29.0], "elements": "Si Si O O O O O Si O O Si O O O Si O O O Si O O Si Si O O O O Si O O O O Si O Si O Si O Si O O O O O Si O Si Si Si O O Si Si O O O O O O Si O O O O O Si O Si Si O Si O O O O Hf O Hf Hf Hf O O O O O O Hf Hf Hf O O O Hf Hf Hf O O O O O Hf O O O O Hf Hf O O Hf O Hf O O O Hf Hf O O O Hf Hf O O Hf O Hf Hf O Hf O Hf O O O O O O O O O O O O Ac Sn Ac O O O Ac Sn Sn Ac O O O O O O O O O O O Sn", "tags": "0001110101000000110010010001101100011110110111111000000001011011000101102221221221121121121221121121222211112222121212121211112221221111111122221111111111111111111111", "positions_angstrom": [[7.484, 8.54, 5.997], [7.099, 0.85, 5.985], [1.597, 6.34, 5.654], [7.603, 9.317, 15.69], [4.934, 4.201, 11.674], [2.525, -0.132, 15.865], [4.735, 9.194, 8.663], [2.739, 7.262, 10.876], [6.748, 2.186, 5.119], [0.212, 0.632, 10.73], [2.865, 2.581, 6.122], [6.34, 3.605, 7.229], [8.898, 7.745, 6.043], [1.711, 3.65, 5.685], [1.023, 4.974, 6.296], [5.766, 0.5, 6.885], [8.113, 4.821, 12.188], [6.367, 3.323, 13.762], [5.43, 6.338, 5.76], [4.28, 2.982, 5.482], [6.468, 1.906, 11.501], [6.027, 9.98, 8.135], [9.657, 0.68, 7.815], [9.545, 5.705, 10.237], [5.428, 6.012, 7.375], [2.886, 7.628, 7.611], [1.308, 4.886, 7.898], [5.065, 2.794, 17.205], [1.501, 6.499, 10.133], [9.919, 5.189, 6.104], [6.615, 0.361, 9.35], [8.656, 4.498, 15.553], [6.574, 5.019, 8.012], [10.076, 2.051, 8.61], [5.82, 3.424, 5.688], [1.557, 2.962, 9.923], [6.791, 0.406, 10.946], [3.459, 9.928, 13.251], [4.768, 5.044, 10.278], [6.456, 7.503, 5.331], [5.667, 9.956, 11.604], [4.192, 6.518, 10.593], [7.07, 8.876, 7.545], [5.463, 8.144, 13.464], [5.545, 2.846, 12.466], [6.223, 4.947, 9.577], [9.558, 4.646, 11.492], [5.068, 9.645, 13.057], [9.643, 9.895, 10.41], [3.097, 2.569, 7.721], [2.08, 8.963, 5.525], [1.762, 10.338, 6.356], [2.645, 7.499, 6.007], [8.332, 1.097, 7.005], [2.472, 10.2, 7.799], [7.482, 9.965, 5.185], [10.321, 6.966, 8.055], [2.723, 8.698, 10.086], [4.007, 6.961, 5.317], [10.481, 6.908, 9.707], [8.289, 10.296, 11.249], [2.395, 1.121, 5.601], [9.343, 9.998, 8.83], [3.598, 4.392, 9.39], [0.201, 0.15, 6.685], [9.241, 6.435, 6.934], [7.943, 5.784, 7.625], [0.132, 2.17, 10.119], [3.154, 8.936, 8.533], [10.136, 8.34, 10.51], [2.322, 3.727, 8.68], [5.884, 4.93, 5.033], [6.188, 3.478, 21.644], [6.19, 6.979, 21.638], [8.716, -0.015, 21.838], [8.21, 6.88, 19.057], [8.713, 6.983, 21.835], [4.931, -0.022, 23.222], [6.71, -0.182, 19.341], [10.181, 3.481, 23.234], [3.461, 6.975, 21.829], [5.708, 4.334, 17.343], [7.576, 5.216, 20.099], [0.941, -0.009, 21.64], [10.604, 2.361, 16.556], [4.855, 4.78, 19.83], [4.933, 3.476, 23.227], [8.699, 2.91, 16.647], [3.2, 3.579, 19.363], [6.221, 1.73, 23.601], [5.738, -0.137, 17.658], [0.937, 3.479, 21.65], [10.182, 6.982, 23.222], [9.957, 6.62, 15.716], [10.306, 3.916, 19.701], [3.782, 1.724, 23.656], [5.092, 8.972, 19.75], [10.093, 6.021, 19.445], [0.973, 8.733, 23.584], [7.98, 8.729, 19.984], [2.35, 8.729, 22.117], [0.939, 6.977, 21.64], [3.465, -0.018, 21.831], [3.783, 8.726, 23.642], [7.236, 1.707, 20.06], [9.946, 0.105, 19.758], [6.594, 3.559, 19.405], [10.128, 1.95, 19.948], [9.032, 5.236, 23.655], [10.185, -0.018, 23.225], [6.192, -0.011, 21.642], [2.346, 1.729, 22.13], [0.713, 5.127, 15.262], [6.221, 8.73, 23.589], [3.494, 6.575, 18.269], [7.598, 5.231, 22.127], [6.612, 0.54, 15.955], [8.713, 3.482, 21.847], [8.66, 3.685, 18.528], [3.783, 5.231, 23.653], [4.832, 6.981, 19.787], [7.6, 8.733, 22.126], [2.546, 1.827, 20.01], [1.224, 3.94, 18.337], [1.614, 3.708, 16.286], [0.752, -0.36, 18.437], [4.93, 6.976, 23.217], [2.345, 5.226, 22.129], [9.034, 8.732, 23.653], [1.491, 6.851, 19.045], [0.972, 5.233, 23.601], [7.597, 1.732, 22.132], [2.325, 8.445, 19.937], [2.193, 5.222, 20.122], [0.966, 7.184, 17.193], [4.801, 1.792, 15.936], [8.711, 7.119, 17.212], [6.258, 6.797, 18.465], [5.61, 0.185, 14.208], [3.221, 5.37, 15.461], [9.034, 1.731, 23.661], [6.221, 5.23, 23.594], [0.973, 1.728, 23.604], [3.462, 3.478, 21.844], [3.234, -0.157, 18.556], [3.476, 1.086, 14.536], [2.628, 7.994, 14.797], [2.563, 7.129, 12.47], [8.541, 0.096, 18.324], [9.618, 3.087, 10.946], [2.49, 4.53, 13.088], [7.495, 4.944, 14.022], [6.62, 7.761, 15.055], [10.176, -0.273, 16.212], [6.766, 2.286, 17.249], [8.3, 6.832, 14.343], [8.384, 1.312, 15.479], [4.867, 7.868, 16.16], [6.005, 5.823, 15.044], [4.901, 2.31, 18.826], [0.332, 4.827, 12.426], [4.116, 2.223, 12.941], [10.706, 8.242, 14.883], [3.414, 3.338, 17.302], [2.179, 2.613, 14.697], [4.696, 5.936, 16.69]]}, "run_times": ["melt and quench of 2 cells with the learned potential PET-MAD, 64 runs (166 atoms): 2,729 to 7,114 s each on 4 vCPUs (AMD EPYC, Intel Xeon).", "r²SCAN relaxation, 127 runs (166 atoms): 375 to 3,554 s each on 16 vCPUs (AMD EPYC, Intel Xeon).", "HSE06 single point, 3 runs (166 atoms): 745 to 1,917 s each on 16 vCPUs (AMD EPYC, Intel Xeon)."]}